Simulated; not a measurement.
{"material": "amorphous Al₀.₉Sm₀.₁O₁.₅ on GaN", "family": "amorphous insulators on GaN and silicon carbide", "design": {"channel": "GaN", "host": "Al", "guest": "Sm", "share": 0.1, "nitrogen": 0}, "what": "one cell of amorphous Al₀.₉Sm₀.₁O₁.₅", "formula": "Al43Sm5O72", "method": "Quenched from the melt with the learned potential PET-MAD, which also gave the vibrations, and relaxed with its cell in r²SCAN (our DFT code). The gap with vibrations is from one snapshot, so its difference from the gap at rest is noisy. A gap is at Γ. It passes over one filled level for every 20 anions, and up to as many empty ones that are spread over fewer than ten atoms. Our DFT code is version 0.2.0, and VASP is version 6.6.1, in our patched build r10. PET-MAD gives forces in two ways, as the gradient of its energy and by a quicker direct prediction, which needn't agree with it. This cell was quenched with the gradient, and the glasses in the method's own check against measurements with the direct forces. The optical permittivity is from r²SCAN in VASP.", "check_against_measurements": {"summary": "Barriers for holes were compared with 18 photoemission values from three groups, mostly of simple oxides on GaN. A change of insulator within one group's values was 0.63 eV off, against 1.03 eV for predicting no change, but among the metal oxides alone it was hardly better than predicting no change. Barriers for electrons failed the same check (1.6 eV off, no better than no change), and oxynitrides, the interface's own dipole and the other properties are unchecked.", "properties": {"barrier for holes": {"bar": "missed, with an error in a change of 0.63 eV, where 0.5 was allowed and predicting no change gives 1.03", "least_change_taken_as_resolved": "0.65 eV"}}, "failed": {"barrier for electrons": "an error in a change of 1.63 eV, against a bar of 0.50 and 1.60 for predicting no change"}}, "known_limit": "Against 12 measured cases on GaN and SiC, ten of this method's conduction edges were within about 0.8 eV, as often high as low. MgO's was about 3 eV too low, and that of an oxide of Al and Ti 1.5 eV too high. So a change in the barrier for electrons between insulators was no better than predicting none. Where our DFT code holds a lanthanide's 4f shell in the core, it uses pslibrary's PAW files with an added f projector. That projector was set by agreement with VASP, so a repeat in VASP isn't wholly independent.", "caveats": ["The learned potential treated Sm as Y. DFT has Sm with its 4f shell in the core, so the edges leave out any 4f levels.", "By our own rule, a cell is partly crystallised if its cations' strongest Bragg peak is over half a perfect crystal's. Glassy ones have 0.15 to 0.4 of it, and some lie between.", "The hybrid's gaps of these glasses can miss those of real films by about 2 eV either way. Silica's is 9.9 eV against a measured 8.9 (Afanas'ev and Stesmans, 2000), and MgO's barriers on GaN are 2.3 eV for holes and 0.1 for electrons, against a measured 1.2 and 2.8 (Supardan and colleagues, 2019)."], "quench_ps": 13.8, "partly_crystallised": false, "density_g_cm3": 3.596, "optical_permittivity_zz": 2.862, "gap_ev": {"r2scan": 4.369, "hse06": 5.454, "dielectric_dependent_pbe0": 7.193, "dielectric_dependent_pbe0_with_vibrations": 6.989}, "cations": {"Al": {"anions_around": 4.395, "median_bond_angstrom": 1.795}, "Sm": {"anions_around": 6.6, "median_bond_angstrom": 2.386}}, "largest_force_left_ev_angstrom": 0.036, "structure_from_learned_potential": {"lattice_angstrom": [[11.201, 0.0, 0.0], [0.0, 11.201, 0.0], [0.0, 0.0, 11.201]], "sites_fractional": [["O", 0.3615, 0.4831, 0.592], ["O", 0.81, 0.4096, 0.3482], ["O", 0.8902, 0.6223, 0.6102], ["O", 0.7839, 0.2172, 0.4838], ["O", 0.5873, 0.5868, 0.857], ["Al", 0.8982, 0.2371, 0.5941], ["Al", 0.0719, 0.4188, 0.883], ["O", 0.0259, 0.5728, 0.8606], ["O", 0.9359, 0.6449, 0.2191], ["Sm", 0.8559, 0.8655, 0.9654], ["O", 0.0647, 0.1983, 0.1025], ["O", 0.4758, 0.9681, 0.5213], ["Al", 0.5073, 0.9397, 0.8543], ["O", 0.5687, 0.237, 0.0733], ["Al", 0.8476, 0.8457, 0.6854], ["O", 0.1981, 0.7841, 0.8339], ["Al", 0.6857, 0.7468, 0.2118], ["O", 0.2767, 0.2939, 0.2383], ["O", 0.8259, 0.7401, 0.8055], ["Al", 0.6543, 0.2347, 0.5734], ["Al", 0.3341, 0.043, 0.013], ["Sm", 0.8384, 0.4744, 0.1734], ["Al", 0.2747, 0.1472, 0.3081], ["Al", 0.0186, 0.6773, 0.5386], ["Al", 0.6361, 0.6168, 0.0006], ["O", 0.0024, 0.7741, 0.4139], ["O", 0.099, 0.9726, 0.459], ["O", 0.6734, 0.6026, 0.2686], ["Al", 0.8948, 0.6049, 0.769], ["O", 0.6172, 0.0309, 0.3551], ["Sm", 0.2078, 0.2042, 0.6571], ["O", 0.4542, 0.9689, 0.0775], ["O", 0.1849, 0.3656, 0.5152], ["Al", 0.1176, 0.6856, 0.9388], ["O", 0.9406, 0.3405, 0.9371], ["Al", 0.3331, 0.7236, 0.3022], ["Sm", 0.3899, 0.3666, 0.4317], ["O", 0.1438, 0.0245, 0.7395], ["O", 0.6475, 0.0957, 0.6568], ["O", 0.5576, 0.8681, 0.7224], ["Al", 0.5374, 0.9938, 0.2141], ["Al", 0.6442, 0.4803, 0.7494], ["Al", 0.1435, 0.327, 0.1418], ["Al", 0.8506, 0.2536, 0.3306], ["O", 0.0432, 0.8922, 0.2204], ["Al", 0.3166, 0.308, 0.934], ["O", 0.5025, 0.373, 0.2566], ["O", 0.0176, 0.7884, 0.9903], ["O", 0.8023, 0.4814, 0.7907], ["O", 0.1543, 0.6263, 0.6254], ["Al", 0.0705, 0.585, 0.2811], ["O", 0.1798, 0.3661, 0.9873], ["Al", 0.4654, 0.6013, 0.5593], ["Al", 0.47, 0.8021, 0.0782], ["Al", 0.429, 0.2811, 0.1515], ["O", 0.315, 0.1595, 0.4601], ["O", 0.1422, 0.0813, 0.2732], ["O", 0.9293, 0.3868, 0.5723], ["O", 0.0223, 0.1458, 0.5672], ["O", 0.3406, 0.192, 0.0439], ["Al", 0.3627, 0.8624, 0.4964], ["Al", 0.0304, 0.1048, 0.4011], ["O", 0.379, 0.571, 0.2584], ["Al", 0.2085, 0.4759, 0.629], ["O", 0.0091, 0.2658, 0.3677], ["O", 0.422, 0.4009, 0.0179], ["O", 0.3267, 0.2481, 0.7945], ["O", 0.3981, 0.6868, 0.6973], ["O", 0.1399, 0.3896, 0.7431], ["O", 0.6837, 0.0276, 0.144], ["Al", 0.1355, 0.8584, 0.3485], ["O", 0.619, 0.0434, 0.8934], ["O", 0.7483, 0.8732, 0.569], ["O", 0.1845, 0.9925, 0.0131], ["Al", 0.744, 0.094, 0.7907], ["Al", 0.0376, 0.3901, 0.4602], ["O", 0.8379, 0.2691, 0.1685], ["O", 0.9277, 0.0358, 0.0522], ["Al", 0.101, 0.9405, 0.6114], ["O", 0.3573, 0.988, 0.8645], ["O", 0.0013, 0.8244, 0.6418], ["O", 0.0384, 0.5441, 0.4303], ["O", 0.5271, 0.2334, 0.4857], ["O", 0.8366, 0.9692, 0.789], ["Al", 0.8031, 0.3301, 0.8508], ["Al", 0.2505, 0.732, 0.6955], ["O", 0.2254, 0.5983, 0.0068], ["Al", 0.2012, 0.9413, 0.8596], ["Al", 0.6179, 0.9475, 0.5997], ["Al", 0.537, 0.7129, 0.7704], ["Al", 0.9156, 0.2002, 0.0453], ["O", 0.3348, 0.7618, 0.1432], ["O", 0.5107, 0.798, 0.9225], ["O", 0.5356, 0.5122, 0.4417], ["Al", 0.4796, 0.0986, 0.427], ["Al", 0.5344, 0.5251, 0.2839], ["O", 0.1779, 0.6963, 0.3042], ["O", 0.0664, 0.4507, 0.1991], ["Al", 0.3477, 0.6039, 0.0988], ["O", 0.6353, 0.3485, 0.8504], ["O", 0.7917, 0.8486, 0.2716], ["O", 0.6044, 0.6114, 0.6456], ["O", 0.2964, 0.8805, 0.3547], ["O", 0.825, 0.2236, 0.7318], ["Al", 0.9361, 0.7901, 0.2734], ["Al", 0.6604, 0.1238, 0.024], ["O", 0.5541, 0.8316, 0.2164], ["O", 0.4092, 0.7165, 0.4564], ["O", 0.7812, 0.186, 0.9437], ["Al", 0.0695, 0.0299, 0.129], ["O", 0.685, 0.4742, 0.0486], ["O", 0.8846, 0.0846, 0.3275], ["Al", 0.7588, 0.0043, 0.2881], ["Al", 0.5783, 0.3733, 0.9928], ["Sm", 0.7582, 0.5066, 0.5065], ["O", 0.2459, 0.8585, 0.6019], ["O", 0.4263, 0.1074, 0.2671], ["O", 0.5038, 0.6352, 0.0799], ["O", 0.6597, 0.3838, 0.6222], ["O", 0.7293, 0.7287, 0.0596]]}, "structure_after_r2scan": {"lattice_angstrom": [[11.22, 0.119, -0.047], [0.119, 11.254, -0.026], [-0.047, -0.026, 11.207]], "sites_fractional": [["O", 0.3589, 0.4877, 0.5928], ["O", 0.8189, 0.4081, 0.3457], ["O", 0.8924, 0.6249, 0.6118], ["O", 0.7824, 0.2194, 0.4826], ["O", 0.5836, 0.5859, 0.8564], ["Al", 0.8982, 0.2321, 0.5926], ["Al", 0.071, 0.4202, 0.8822], ["O", 0.0228, 0.5735, 0.862], ["O", 0.9423, 0.6464, 0.2173], ["Sm", 0.848, 0.8677, 0.9694], ["O", 0.0675, 0.2, 0.0993], ["O", 0.4743, 0.9677, 0.5221], ["Al", 0.5094, 0.9402, 0.8584], ["O", 0.5705, 0.2358, 0.0713], ["Al", 0.8458, 0.8466, 0.6852], ["O", 0.1946, 0.7848, 0.835], ["Al", 0.6876, 0.7434, 0.2139], ["O", 0.2796, 0.2917, 0.2355], ["O", 0.8226, 0.7412, 0.8036], ["Al", 0.6531, 0.2344, 0.5729], ["Al", 0.3347, 0.0442, 0.0125], ["Sm", 0.8439, 0.4752, 0.1664], ["Al", 0.2756, 0.1456, 0.3054], ["Al", 0.0171, 0.6822, 0.54], ["Al", 0.6306, 0.6142, 0.0008], ["O", 0.0026, 0.774, 0.4121], ["O", 0.1001, 0.9698, 0.4557], ["O", 0.6736, 0.6019, 0.2743], ["Al", 0.8914, 0.605, 0.7691], ["O", 0.6178, 0.0265, 0.3554], ["Sm", 0.2157, 0.2029, 0.6568], ["O", 0.4554, 0.9683, 0.0763], ["O", 0.1825, 0.3686, 0.5156], ["Al", 0.1158, 0.6864, 0.9382], ["O", 0.9401, 0.3425, 0.936], ["Al", 0.3348, 0.7248, 0.3054], ["Sm", 0.3868, 0.3679, 0.4285], ["O", 0.1412, 0.0265, 0.7437], ["O", 0.646, 0.0966, 0.6576], ["O", 0.5574, 0.869, 0.7252], ["Al", 0.5395, 0.9922, 0.2128], ["Al", 0.6409, 0.4798, 0.7483], ["Al", 0.1466, 0.3261, 0.1392], ["Al", 0.8517, 0.2513, 0.3292], ["O", 0.0464, 0.8927, 0.2206], ["Al", 0.3181, 0.3098, 0.9332], ["O", 0.5051, 0.3738, 0.253], ["O", 0.0149, 0.7868, 0.9936], ["O", 0.8003, 0.4817, 0.787], ["O", 0.1532, 0.6308, 0.6254], ["Al", 0.0736, 0.5842, 0.285], ["O", 0.18, 0.3666, 0.986], ["Al", 0.4628, 0.6027, 0.5605], ["Al", 0.4687, 0.8019, 0.0795], ["Al", 0.4311, 0.2828, 0.1482], ["O", 0.3148, 0.1572, 0.4577], ["O", 0.143, 0.0826, 0.2713], ["O", 0.9327, 0.3802, 0.5754], ["O", 0.0168, 0.1293, 0.5699], ["O", 0.3423, 0.1928, 0.0418], ["Al", 0.3598, 0.8647, 0.4995], ["Al", 0.0312, 0.1006, 0.3983], ["O", 0.3808, 0.5728, 0.259], ["Al", 0.2068, 0.4794, 0.6291], ["O", 0.0089, 0.2603, 0.3738], ["O", 0.4225, 0.3992, 0.0166], ["O", 0.3376, 0.2507, 0.7948], ["O", 0.3957, 0.6909, 0.6987], ["O", 0.1438, 0.3941, 0.7449], ["O", 0.6853, 0.0265, 0.1446], ["Al", 0.1367, 0.8553, 0.35], ["O", 0.6229, 0.0416, 0.8954], ["O", 0.7449, 0.8732, 0.5691], ["O", 0.1869, 0.9929, 0.0139], ["Al", 0.7441, 0.0959, 0.7905], ["Al", 0.0343, 0.3902, 0.4595], ["O", 0.8391, 0.2651, 0.1675], ["O", 0.9308, 0.0383, 0.0535], ["Al", 0.089, 0.9539, 0.6109], ["O", 0.3569, 0.9867, 0.8646], ["O", 0.9983, 0.8307, 0.6389], ["O", 0.0343, 0.5443, 0.4321], ["O", 0.5273, 0.2291, 0.4834], ["O", 0.8369, 0.9705, 0.7868], ["Al", 0.8033, 0.3305, 0.8478], ["Al", 0.2474, 0.7374, 0.6945], ["O", 0.2249, 0.6, 0.0074], ["Al", 0.2009, 0.941, 0.8605], ["Al", 0.6151, 0.948, 0.6031], ["Al", 0.5355, 0.7139, 0.7707], ["Al", 0.918, 0.1999, 0.0442], ["O", 0.3341, 0.765, 0.1462], ["O", 0.5139, 0.7982, 0.9247], ["O", 0.5344, 0.5136, 0.4422], ["Al", 0.4795, 0.0953, 0.4261], ["Al", 0.5356, 0.5245, 0.2846], ["O", 0.1811, 0.6933, 0.3092], ["O", 0.0735, 0.4488, 0.2043], ["Al", 0.3453, 0.6088, 0.1013], ["O", 0.637, 0.3486, 0.8489], ["O", 0.7941, 0.8473, 0.267], ["O", 0.6015, 0.6125, 0.6464], ["O", 0.2958, 0.8798, 0.3557], ["O", 0.8238, 0.2226, 0.7296], ["Al", 0.9404, 0.7913, 0.2692], ["Al", 0.6655, 0.1237, 0.0251], ["O", 0.5564, 0.8308, 0.215], ["O", 0.4092, 0.7188, 0.4589], ["O", 0.7828, 0.1858, 0.9418], ["Al", 0.0724, 0.0299, 0.1289], ["O", 0.6794, 0.4716, 0.048], ["O", 0.884, 0.0826, 0.3277], ["Al", 0.7594, 0.0022, 0.2896], ["Al", 0.5778, 0.3705, 0.9902], ["Sm", 0.7568, 0.5085, 0.5046], ["O", 0.2427, 0.8639, 0.6033], ["O", 0.4268, 0.1027, 0.2669], ["O", 0.4998, 0.6358, 0.0792], ["O", 0.6538, 0.3828, 0.6216], ["O", 0.7285, 0.718, 0.0628]]}, "run_times": ["r²SCAN and HSE06 on the channel's crystal in our DFT code (4 atoms): 11 s on 16 vCPUs (Intel Xeon).", "melt and quench of the insulator on the channel with PET-MAD, 10 runs (302 atoms): 1,101 to 1,780 s each on 16 vCPUs (AMD EPYC, Intel Xeon).", "r²SCAN relaxation of the stack in our DFT code, 10 runs (392 atoms): 353 to 1,156 s each on 16 vCPUs (AMD EPYC, Intel Xeon).", "melt, quench and vibrations of the glass with PET-MAD, on its energy's gradient, 6 runs (120 atoms): 3,645 to 3,786 s each on 4 vCPUs (AMD EPYC).", "r²SCAN relaxation of the glass in our DFT code, 6 runs (120 atoms): 88 to 318 s each on 16 vCPUs (AMD EPYC).", "levels of the glass in our DFT code, once with HSE06 and twice with dielectric-dependent PBE0, 6 runs (120 atoms): 152 to 267 s each on 16 vCPUs (AMD EPYC, Intel Xeon)."]}